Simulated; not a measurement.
{"formula": "C20H22CuO4", "space_group": "P-1", "property": "magnetic ground state among collinear orders", "method": {"name": "r²SCAN+rVV10", "program": "dft", "known_error": "On insulators without a U in our tests, it told rightly whether a magnet has a net moment or is an antiferromagnet in 124 of 135, missed measured ordered moments by 0.4 μB on average, and gave an order to 9 of 22 that really have none. Its competing phases and elements may have used any of our builds. Put on one zero, their energies agreed within 0.13 meV per atom in nine of ten, but about one magnetic run in fifty ended in another state."}, "notes": ["The moments are spins alone, and a site's is that within a sphere whose radius is about 0.4 of its atom's shortest bond.", "A label such as O1 counts that element's sites, in the structure's order.", "r²SCAN binds monovalent Cu in oxides too weakly against divalent Cu and the metal, by about 0.1 eV for each Cu atom in our test against measurement. So it makes Cu₂O unstable against CuO and Cu, though the real one is stable.", "Without a U, the gap in r²SCAN+rVV10 of a compound with moments on an open d shell can be several times too narrow."], "caution": "Some of these results are doubtful; see the notes after them.", "structure": {"cell": {"a": 6.224, "b": 8.106, "c": 8.701, "alpha": 78.1, "beta": 75.72, "gamma": 78.5}, "sites": [["Cu", "1a", 0, 0, 0], ["H", "2i", 0.0534, 0.6481, 0.3085], ["H", "2i", 0.1195, 0.3804, 0.4435], ["H", "2i", 0.1826, 0.1632, 0.5266], ["H", "2i", 0.1941, 0.2239, 0.3173], ["H", "2i", 0.1396, 0.8937, 0.5779], ["H", "2i", 0.1635, 0.6321, 0.7779], ["H", "2i", 0.2331, 0.6133, 0.0489], ["H", "2i", 0.2743, 0.5069, 0.6222], ["H", "2i", 0.4287, 0.6556, 0.6488], ["H", "2i", 0.4334, 0.3057, 0.1052], ["H", "2i", 0.4771, 0.922, 0.4303], ["C", "2i", 0.1035, 0.2506, 0.436], ["C", "2i", 0.1398, 0.7721, 0.5417], ["C", "2i", 0.2092, 0.6993, 0.2645], ["C", "2i", 0.2595, 0.6329, 0.6544], ["C", "2i", 0.2751, 0.7778, 0.3699], ["C", "2i", 0.3174, 0.6791, 0.1081], ["C", "2i", 0.3368, 0.1805, 0.9518], ["C", "2i", 0.3707, 0.1104, 0.8039], ["C", "2i", 0.4598, 0.8625, 0.334], ["C", "2i", 0.483, 0.2725, 0.9854], ["O", "2i", 0.1588, 0.1481, 0.0586], ["O", "2i", 0.224, 0.0179, 0.8038]], "relaxed_in": "r²SCAN+rVV10", "starting_structure": "a measured one from the Crystallography Open Database"}, "values": {"magnetic_order": "ferromagnetic", "kind_of_order_is_decided_in_this_method": false, "net_moment_μB_per_formula_unit": 1.0, "magnetisation_T": 0.028, "site_moments_μB": {"Cu": 0.68, "O1": 0.06, "O2": 0.06}, "list_of_orders": [{"order": "spins opposed in all of the Cu–Cu pairs at 6.22 Å, all at 8.11 Å and all at 8.70 Å", "energy_meV_per_magnetic_atom": -0.1}, {"order": "spins opposed in all of the Cu–Cu pairs at 6.22 Å, none at 8.11 Å and all at 8.70 Å", "energy_meV_per_magnetic_atom": -0.1}, {"order": "spins opposed in all of the Cu–Cu pairs at 6.22 Å, all at 8.11 Å and none at 8.70 Å", "energy_meV_per_magnetic_atom": -0.1}, {"order": "spins opposed in all of the Cu–Cu pairs at 6.22 Å, none at 8.11 Å and none at 8.70 Å", "energy_meV_per_magnetic_atom": -0.1}, {"order": "parallel spins", "energy_meV_per_magnetic_atom": 0}]}, "ground_state": {"method": "r²SCAN+rVV10", "program": "dft", "energy_above_hull_meV_per_atom": 183}, "notes_on_the_results": {"notes": ["By their coarse meshes of k-points, the list's energies can be several meV off.", "The lowest orders that were compared lie within 1 meV per magnetic atom of each other, so in this method the crystal would order only below about 10 K, if at all, unless other pairs of spins couple more strongly.", "Its volume ends 7% smaller than in the measured structure from which it began. The calculation leaves out thermal and zero-point expansion.", "The magnetic order is undecided, since the lowest states are too close to rank with confidence. One of them has opposed spins and no net moment, and the values are for another.", "No state is clearly lower than this one, of those found from nine collinear starts. The list's distances and energies, per Cu, are from rougher runs with fewer k-points, on the structure relaxed from parallel spins. With the full k-points, and relaxed only where that promised a gain, the best other state lies 0.1 meV per Cu lower. That is so slight that parallel spins are shown by convention. The gap depends on the order: in r²SCAN+rVV10 and on the same k-points, another state, with opposed spins and no net moment, has a gap that is 0.05 eV wider. The list leaves out further states, from 0.0 up."]}}